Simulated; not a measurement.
{"formula": "MgCd2F6", "space_group": "P4_2/mnm", "property": "Bader charges", "method": {"name": "r²SCAN, with Bader's analysis of the density", "program": "our DFT code", "known_error": "In our tests on over 100 crystals, our DFT code's and VASP's mean charges of an element differed by 0.01 e in the median, and by about 0.3 e at most, in perchlorates, where our DFT code's match a calculation with all the electrons."}, "notes": ["A Bader charge is not an oxidation state: in a salt it's usually smaller, and in an alloy it also counts how the atoms share the space.", "Our own script averages the atoms' charges, and gives any maximum of the density on a bond between two like atoms of a non-metal or metalloid to those atoms.", "The remaining notes are on the crystal's structure and ground state.", "The gap of a halide in r²SCAN is typically 25 to 35% too narrow, by our tests."], "structure": {"cell": {"a": 4.955, "c": 10.026}, "sites": [["Mg", "2a", 0, 0, 0], ["Cd", "4e", 0, 0, 0.3342], ["F", "4f", 0.2851, 0.2851, 0], ["F", "8j", 0.314, 0.314, 0.3484]], "relaxed_in": "r²SCAN", "starting_structure": "a calculated one from the Alexandria database"}, "values": {"mean_charges_e": {"Mg": 1.8, "Cd": 1.52, "F": -0.81}, "mean_basin_volumes_Å3": {"Mg": 4.6, "Cd": 14.4, "F": 14.9}}, "ground_state": {"method": "r²SCAN", "program": "our DFT code", "energy_above_hull_meV_per_atom": 42, "magnetic_order": "none"}, "run_times": {"this_property": ["Our DFT code, r²SCAN single point with Bader charges (18 atoms, 192 k-points): 35 s on 4 vCPUs (Intel Xeon)."]}}